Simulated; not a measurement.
{"material": "Sr₀.₅Pb₀.₅Zr₀.₂₅Hf₀.₇₅O₃/BiScO₃ on LaInO₃(001)", "family": "junctions of perovskite oxides", "design": {"substrate": "LaInO3", "face": "001", "first": "Sr0.5Pb0.5Zr0.25Hf0.75O3", "second": "BiScO3"}, "junction": "Sr₀.₅Pb₀.₅Zr₀.₂₅Hf₀.₇₅O₃/BiScO₃ on LaInO₃(001)", "structure": "perovskite", "substrate": "LaInO₃", "face": "(001)", "method": {"program": "dft", "version": "0.2.0 for most permittivities and relaxations of superlattices", "settings": "PAW at 520 eV. Each layer is relaxed in r²SCAN as a strained bulk crystal. Its band edges are those of a dielectric-dependent hybrid, which is PBE0 with its share of exact exchange set once to the inverse of the layer's electronic permittivity in r²SCAN. r²SCAN adds the shifts from a finer k-mesh and from spin–orbit coupling. The potentials at the atoms of an r²SCAN superlattice line up the two layers, whose middles are held while the interfaces relax, and the barriers are the mean of its two interfaces'."}, "check_against_measurements": {"summary": "The barrier for holes was compared with five measured junctions (Schafranek et al., 2011; Treske et al., 2015; Baniecki et al., 2017; Kim et al., 2019; Hoffmann et al., 2026), which are too few for a verdict. Two of the five are photoemission values that their authors think 0.3 and 0.4 eV too small, and two more junctions were left out since laboratories disagree. Its mean error was 0.58 eV in a value, more than the measured values' mean size of 0.34 eV, and 0.43 eV in a change between two junctions, which beats predicting no change (0.73 eV) only through one of the five. Two barriers calculated as 1.1 eV were measured as 0.16 and 0.30 eV, and one calculated as −0.54 eV as 0.15 eV. HSE06, which hadn't been chosen beforehand, did better on the same five, with 0.37 eV in a value and 0.16 eV in a change. The barrier for electrons did worse than predicting no change, with a mean error of 1.2 eV on six junctions, whose values were derived from valence offsets and gaps, or from tunnelling fits that their authors call underestimates (Kim et al., 2017 and 2019; Cho et al., 2021). Alloys and the gaps are unchecked.", "properties": {"barrier for holes": {"bar": "missed, with too few cases, an error in a change of 0.43 eV, against a bar of 0.35 and 0.73 for predicting no change, and an error in a value of 0.58 eV, against a bar of 0.17", "least_change_taken_as_resolved": "0.75 eV"}}, "failed": {"barrier for electrons": "an error in a change of 0.83 eV, against a bar of 0.13 and 0.27 for predicting no change"}}, "warnings": "An alloy is one small ordered cell, the interfaces are undoped, and the atoms don't vibrate. Whether a layer could be grown, or would relax its strain, separate or take another structure, is untested. Each bulk layer keeps a centre of inversion, so a ferroelectric is calculated unpolarised. The superlattice's free planes can polarise. In five junctions with a titanate, barring their moves in the plane changed the r²SCAN line-up by up to 0.05 eV. Relaxed in the DFT code's r²SCAN, eleven alloys' lattice constants lay from 0.1% below to 0.8% above the interpolated ones, so an alloy's strains can be out by that much. Two B cations in equal amounts are in rock-salt order, whose gap may be far from a random alloy's. The layers share an AO plane at one interface and a BO₂ plane at the other, and the barriers are the mean of the two. Those planes leave no charge even where the cations' valences differ, so any electron gas is left out.", "definitions": "The barrier for electrons is the second layer's conduction edge less the first's, and that for holes is the first's valence edge less the second's. Of the four methods, the last is the result, and the only one that the check against measurements speaks of. The substrate only sets the lattice in the plane. Strain is positive under tension, against a lattice that in an alloy is interpolated linearly between calculated ones.", "barriers_from_the_first_layer_into_the_second_eV": {"r²SCAN": {"electrons": -0.878, "holes": 0.272}, "HSE06": {"electrons": -0.907, "holes": 0.265}, "dielectric-dependent hybrid": {"electrons": -1.015, "holes": 0.114}, "that hybrid with spin–orbit coupling": {"electrons": -1.077, "holes": 0.152}}, "calculated_alignment": "staggered (type II)", "layers": [{"material": "Sr₀.₅Pb₀.₅Zr₀.₂₅Hf₀.₇₅O₃", "is_an_ordered_model_of_an_alloy": true, "strains_along_the_cell_vectors_in_the_plane_percent": [0.59, 0.59], "principal_strains_in_the_plane_percent": [0.59, 0.59], "strain_along_the_growth_percent": -0.49, "mean_bonds_A": {"Zr–O": 2.105, "Hf–O": 2.091}, "mean_B_O_B_angles_degrees": {"in the plane": 159.0, "across the plane": 157.1}, "electronic_permittivity_r2scan": 4.89, "share_of_exact_exchange": 0.204, "orbitals_of_the_edges_r2scan": {"valence": {"O 2p": 0.774, "Pb 6s": 0.217}, "conduction": {"O 2s": 0.017, "O 2p": 0.036, "Zr 4d": 0.38, "Hf 5d": 0.44, "Pb 6p": 0.122}}, "gap_eV": {"r²SCAN": 3.796, "HSE06": 4.458, "dielectric-dependent hybrid": 4.82, "that hybrid with spin–orbit coupling": 4.347}, "structure_before_relaxing_A": {"symbols": ["O", "O", "O", "O", "O", "O", "O", "O", "O", "O", "O", "O", "Zr", "Hf", "Hf", "Hf", "Sr", "Pb", "Sr", "Pb"], "cell": [[5.839, 0.0, 0.0], [0.0, 5.839, 0.0], [0.0, 0.0, 8.180286]], "positions": [[1.313775, 1.605725, -0.20452], [4.233275, 1.313775, 0.20452], [1.605725, 4.525225, -0.20452], [4.525225, 4.233275, 0.20452], [0.291932, 0.0, 2.045072], [2.627568, 2.9195, 2.045072], [1.313775, 1.605725, 4.294663], [4.233275, 1.313775, 3.885623], [1.605725, 4.525225, 4.294663], [4.525225, 4.233275, 3.885623], [-0.291932, 0.0, 6.135215], [3.211432, 2.9195, 6.135215], [0.0, 0.0, 0.0], [2.9195, 2.9195, 0.0], [0.0, 0.0, 4.090143], [2.9195, 2.9195, 4.090143], [2.9195, 0.0, 2.045072], [0.0, 2.9195, 2.045072], [2.9195, 0.0, 6.135215], [0.0, 2.9195, 6.135215]]}, "structure_after_relaxing_A": {"symbols": ["O", "O", "O", "O", "O", "O", "O", "O", "O", "O", "O", "O", "Zr", "Hf", "Hf", "Hf", "Sr", "Pb", "Sr", "Pb"], "cell": [[5.839, 0.0, 0.0], [-0.0, 5.839, 0.0], [-0.001463, -0.005526, 8.168786]], "positions": [[1.318952, 1.607625, 7.827057], [4.182855, 1.276854, 0.279133], [1.654682, 4.556621, 7.889652], [4.518585, 4.225849, 0.341729], [0.418759, 0.057824, 2.050612], [2.519112, 2.973076, 2.043295], [1.335454, 1.582078, 4.419745], [4.212328, 1.293094, 3.804079], [1.625209, 4.54038, 4.364706], [4.502083, 4.251396, 3.749041], [5.418778, -0.06335, 6.118174], [3.318425, 2.860398, 6.12549], [0.0, 0.0, -0.0], [2.9195, 2.9195, -0.0], [-0.000731, -0.002763, 4.084393], [2.918769, 2.916737, 4.084393], [2.943888, -0.129141, 2.045854], [-0.073438, 2.852552, 2.049177], [2.89365, 0.123615, 6.122932], [0.071976, 2.980922, 6.119608]]}}, {"material": "BiScO₃", "is_an_ordered_model_of_an_alloy": false, "strains_along_the_cell_vectors_in_the_plane_percent": [2.49, 2.49], "principal_strains_in_the_plane_percent": [2.49, 2.49], "strain_along_the_growth_percent": -2.17, "mean_bonds_A": {"Sc–O": 2.146}, "mean_B_O_B_angles_degrees": {"in the plane": 144.0, "across the plane": 139.9}, "electronic_permittivity_r2scan": 6.05, "share_of_exact_exchange": 0.165, "orbitals_of_the_edges_r2scan": {"valence": {"O 2p": 0.749, "Sc 3d": 0.029, "Bi 6s": 0.181, "Bi 6p": 0.033}, "conduction": {"O 2s": 0.136, "O 2p": 0.133, "Sc 3s": 0.005, "Sc 4s": 0.019, "Sc 3d": 0.177, "Bi 6p": 0.529}}, "gap_eV": {"r²SCAN": 3.19, "HSE06": 3.815, "dielectric-dependent hybrid": 3.919, "that hybrid with spin–orbit coupling": 3.423}, "structure_before_relaxing_A": {"symbols": ["O", "O", "O", "O", "O", "O", "O", "O", "O", "O", "O", "O", "Sc", "Sc", "Sc", "Sc", "Bi", "Bi", "Bi", "Bi"], "cell": [[5.839, 0.0, 0.0], [0.0, 5.839, 0.0], [0.0, 0.0, 7.938858]], "positions": [[1.313775, 1.605725, -0.198466], [4.233275, 1.313775, 0.198466], [1.605725, 4.525225, -0.198466], [4.525225, 4.233275, 0.198466], [0.291958, 0.0, 1.984714], [2.627542, 2.9195, 1.984714], [1.313775, 1.605725, 4.167895], [4.233275, 1.313775, 3.770963], [1.605725, 4.525225, 4.167895], [4.525225, 4.233275, 3.770963], [-0.291958, 0.0, 5.954143], [3.211458, 2.9195, 5.954143], [0.0, 0.0, 0.0], [2.9195, 2.9195, 0.0], [0.0, 0.0, 3.969429], [2.9195, 2.9195, 3.969429], [2.9195, 0.0, 1.984714], [0.0, 2.9195, 1.984714], [2.9195, 0.0, 5.954143], [0.0, 2.9195, 5.954143]]}, "structure_after_relaxing_A": {"symbols": ["O", "O", "O", "O", "O", "O", "O", "O", "O", "O", "O", "O", "Sc", "Sc", "Sc", "Sc", "Bi", "Bi", "Bi", "Bi"], "cell": [[5.839, 0.0, 0.0], [0.0, 5.839, 0.0], [0.0, 0.0, 7.882431]], "positions": [[1.083986, 1.80364, 7.444541], [4.003486, 1.11586, 0.437889], [1.835514, 4.72314, 7.444541], [4.755014, 4.03536, 0.437889], [0.69258, 0.191685, 1.970608], [2.22692, 3.111185, 1.970608], [1.083986, 1.80364, 4.379105], [4.003486, 1.11586, 3.503326], [1.835514, 4.72314, 4.379105], [4.755014, 4.03536, 3.503326], [5.14642, -0.191685, 5.911823], [3.61208, 2.727815, 5.911823], [0.0, 0.0, -0.0], [2.9195, 2.9195, -0.0], [0.0, 0.0, 3.941215], [2.9195, 2.9195, 3.941215], [2.948356, -0.191899, 1.970608], [-0.028856, 2.727601, 1.970608], [2.890644, 0.191899, 5.911823], [0.028856, 3.111399, 5.911823]]}}], "superlattice": {"thicknesses_A": {"BiScO₃": 21.7, "Sr₀.₅Pb₀.₅Zr₀.₂₅Hf₀.₇₅O₃": 26.5}, "atoms_held": [1, 3, 6, 8, 11, 14, 17, 20, 23, 26, 29, 31, 34, 36, 39, 42, 45, 48, 51, 53, 56, 59, 63, 66, 70, 73, 76, 79, 82, 85, 89, 92, 95, 98, 102, 105, 108, 111, 115, 118], "structure_before_relaxing_A": {"symbols": ["O", "O", "O", "O", "O", "O", "O", "O", "O", "O", "O", "O", "O", "O", "O", "O", "O", "O", "O", "O", "O", "O", "O", "O", "O", "O", "O", "O", "O", "O", "O", "O", "O", "Sc", "Sc", "Sc", "Sc", "Sc", "Sc", "Sc", "Sc", "Sc", "Sc", "Sc", "Bi", "Bi", "Bi", "Bi", "Bi", "Bi", "Bi", "Bi", "Bi", "Bi", "Bi", "O", "O", "O", "O", "O", "O", "O", "O", "O", "O", "O", "O", "O", "O", "O", "O", "O", "O", "O", "O", "O", "O", "O", "O", "O", "O", "O", "O", "O", "O", "O", "O", "O", "O", "O", "O", "O", "O", "O", "Zr", "Zr", "Zr", "Hf", "Hf", "Hf", "Hf", "Hf", "Hf", "Hf", "Hf", "Hf", "Hf", "Sr", "Sr", "Sr", "Pb", "Pb", "Pb", "Sr", "Sr", "Sr", "Sr", "Pb", "Pb", "Pb"], "cell": [[5.839, 0.0, 0.0], [0.0, 5.839, 0.0], [-0.004755, -0.01796, 48.22524]], "positions": [[1.079231, 1.78568, 47.78735], [1.083986, 1.80364, 7.444541], [1.083986, 1.80364, 15.326972], [4.003486, 1.11586, 8.32032], [4.003486, 1.11586, 16.202751], [1.830759, 4.70518, 47.78735], [1.835514, 4.72314, 7.444541], [1.835514, 4.72314, 15.326972], [4.755014, 4.03536, 8.32032], [4.755014, 4.03536, 16.202751], [0.69258, 0.191685, 1.970608], [0.69258, 0.191685, 9.853039], [0.69258, 0.191685, 17.73547], [2.22692, 3.111185, 1.970608], [2.22692, 3.111185, 9.853039], [2.22692, 3.111185, 17.73547], [1.083986, 1.80364, 4.379105], [1.083986, 1.80364, 12.261536], [1.083986, 1.80364, 20.143967], [4.003486, 1.11586, 3.503326], [4.003486, 1.11586, 11.385757], [4.003486, 1.11586, 19.268188], [1.835514, 4.72314, 4.379105], [1.835514, 4.72314, 12.261536], [1.835514, 4.72314, 20.143967], [4.755014, 4.03536, 3.503326], [4.755014, 4.03536, 11.385757], [4.755014, 4.03536, 19.268188], [5.14642, 5.647315, 5.911823], [5.14642, 5.647315, 13.794254], [3.61208, 2.727815, 5.911823], [3.61208, 2.727815, 13.794254], [3.61208, 2.727815, 21.676685], [0.0, 0.0, 0.0], [0.0, 0.0, 7.882431], [0.0, 0.0, 15.764862], [2.9195, 2.9195, 7.882431], [2.9195, 2.9195, 15.764862], [0.0, 0.0, 3.941215], [0.0, 0.0, 11.823646], [0.0, 0.0, 19.706077], [2.9195, 2.9195, 3.941215], [2.9195, 2.9195, 11.823646], [2.9195, 2.9195, 19.706077], [2.948356, 5.647101, 1.970608], [2.948356, 5.647101, 9.853039], [2.948356, 5.647101, 17.73547], [5.810144, 2.727601, 1.970608], [5.810144, 2.727601, 9.853039], [5.810144, 2.727601, 17.73547], [2.890644, 0.191899, 5.911823], [2.890644, 0.191899, 13.794254], [0.028856, 3.111399, 5.911823], [0.028856, 3.111399, 13.794254], [0.028856, 3.111399, 21.676685], [1.320049, 1.611769, 23.377153], [1.318586, 1.606243, 31.545939], [1.317123, 1.600717, 39.714725], [4.182489, 1.275472, 23.998015], [4.181026, 1.269946, 32.166801], [4.179563, 1.26442, 40.335587], [4.182855, 1.276854, 0.279133], [1.655779, 4.560765, 23.439748], [1.654316, 4.555239, 31.608534], [1.652853, 4.549713, 39.77732], [4.518219, 4.224467, 24.060611], [4.516756, 4.218941, 32.229397], [4.515293, 4.213415, 40.398183], [4.518585, 4.225849, 0.341729], [0.418393, 0.056442, 25.769494], [0.41693, 0.050916, 33.93828], [0.415467, 0.04539, 42.107066], [2.518746, 2.971694, 25.762177], [2.517283, 2.966168, 33.930963], [2.51582, 2.960642, 42.099749], [1.335088, 1.580696, 28.138627], [1.333625, 1.57517, 36.307413], [1.332162, 1.569644, 44.476199], [4.211962, 1.291712, 27.522961], [4.210499, 1.286186, 35.691747], [4.209036, 1.28066, 43.860533], [1.624843, 4.538998, 28.083588], [1.62338, 4.533472, 36.252374], [1.621917, 4.527946, 44.42116], [4.501717, 4.250014, 27.467923], [4.500254, 4.244488, 35.636709], [4.498791, 4.238962, 43.805495], [5.419875, 5.779794, 21.66827], [5.418412, 5.774268, 29.837056], [5.416949, 5.768742, 38.005842], [5.415486, 5.763216, 46.174628], [3.318059, 2.859016, 29.844372], [3.316596, 2.85349, 38.013158], [3.315133, 2.847964, 46.181944], [-0.000366, -0.001382, 23.718882], [-0.001829, -0.006908, 31.887668], [-0.003292, -0.012434, 40.056454], [2.919134, 2.918118, 23.718882], [2.917671, 2.912592, 31.887668], [2.916208, 2.907066, 40.056454], [2.9195, 2.9195, 0.0], [-0.001097, -0.004145, 27.803275], [-0.00256, -0.009671, 35.972061], [-0.004023, -0.015197, 44.140847], [2.918403, 2.915355, 27.803275], [2.91694, 2.909829, 35.972061], [2.915477, 2.904303, 44.140847], [2.943522, 5.708477, 25.764736], [2.942059, 5.702951, 33.933522], [2.940596, 5.697425, 42.102308], [5.765196, 2.85117, 25.768059], [5.763733, 2.845644, 33.936845], [5.76227, 2.840118, 42.105631], [2.894747, 0.127759, 21.673028], [2.893284, 0.122233, 29.841814], [2.891821, 0.116707, 38.0106], [2.890358, 0.111181, 46.179386], [0.07161, 2.97954, 29.83849], [0.070147, 2.974014, 38.007276], [0.068684, 2.968488, 46.176062]]}, "structure_after_relaxing_A": {"symbols": ["O", "O", "O", "O", "O", "O", "O", "O", "O", "O", "O", "O", "O", "O", "O", "O", "O", "O", "O", "O", "O", "O", "O", "O", "O", "O", "O", "O", "O", "O", "O", "O", "O", "Sc", "Sc", "Sc", "Sc", "Sc", "Sc", "Sc", "Sc", "Sc", "Sc", "Sc", "Bi", "Bi", "Bi", "Bi", "Bi", "Bi", "Bi", "Bi", "Bi", "Bi", "Bi", "O", "O", "O", "O", "O", "O", "O", "O", "O", "O", "O", "O", "O", "O", "O", "O", "O", "O", "O", "O", "O", "O", "O", "O", "O", "O", "O", "O", "O", "O", "O", "O", "O", "O", "O", "O", "O", "O", "O", "Zr", "Zr", "Zr", "Hf", "Hf", "Hf", "Hf", "Hf", "Hf", "Hf", "Hf", "Hf", "Hf", "Sr", "Sr", "Sr", "Pb", "Pb", "Pb", "Sr", "Sr", "Sr", "Sr", "Pb", "Pb", "Pb"], "cell": [[5.839, 0.0, 0.0], [0.0, 5.839, 0.0], [-0.004755, -0.01796, 48.22524]], "positions": [[1.184768, 1.727394, 47.943405], [1.083986, 1.80364, 7.444541], [1.051546, 1.821043, 15.345067], [4.003486, 1.11586, 8.32032], [3.972583, 1.102033, 16.196279], [1.719098, 4.653962, 47.927028], [1.835514, 4.72314, 7.444541], [1.820925, 4.726509, 15.323831], [4.755014, 4.03536, 8.32032], [4.728452, 4.059529, 16.231133], [0.565533, 0.282463, 1.981882], [0.69258, 0.191685, 9.853039], [0.684522, 0.24568, 17.714199], [2.292866, 3.002884, 1.997255], [2.22692, 3.111185, 9.853039], [2.245436, 3.069305, 17.718664], [0.985468, 1.862792, 4.247027], [1.083986, 1.80364, 12.261536], [1.081752, 1.775577, 20.050887], [4.066083, 1.134169, 3.464421], [4.003486, 1.11586, 11.385757], [3.972025, 1.061652, 19.292765], [1.790344, 4.694115, 4.430595], [1.835514, 4.72314, 12.261536], [1.603224, 4.553133, 20.146809], [4.722788, 4.039561, 3.589413], [4.755014, 4.03536, 11.385757], [4.779192, 3.949435, 19.446815], [5.124172, 5.644853, 5.932732], [5.14642, 5.647315, 13.794254], [3.598259, 2.708531, 5.92019], [3.61208, 2.727815, 13.794254], [3.465001, 2.805112, 21.70045], [0.033528, -0.065315, -0.063066], [-0.0, -0.0, 7.882431], [-0.009468, -0.017412, 15.754544], [2.9195, 2.9195, 7.882431], [2.940328, 2.944541, 15.768001], [-0.022885, -0.076006, 3.946736], [0.0, 0.0, 11.823646], [0.010784, 0.036434, 19.712605], [2.984082, 2.96026, 3.939422], [2.9195, 2.9195, 11.823646], [2.86686, 2.898193, 19.739039], [3.062132, 5.724914, 1.827861], [2.948356, 5.647101, 9.853039], [2.95659, 5.689126, 17.716058], [5.952684, 2.503586, 2.096316], [5.810144, 2.727601, 9.853039], [5.895208, 2.674903, 17.76189], [2.884828, 0.171879, 5.922577], [2.890644, 0.191899, 13.794254], [0.011435, 3.120757, 5.888311], [0.028856, 3.111399, 13.794254], [-0.005338, 3.33099, 21.459771], [1.380395, 1.533299, 23.387175], [1.318586, 1.606243, 31.545939], [1.314893, 1.613422, 39.71563], [4.188169, 1.276002, 24.027081], [4.181026, 1.269946, 32.166801], [4.208568, 1.312371, 40.348898], [4.029788, 1.232052, 0.376072], [1.574566, 4.47912, 23.374584], [1.654316, 4.555239, 31.608534], [1.643506, 4.563879, 39.780337], [4.460297, 4.264238, 24.08415], [4.516756, 4.218941, 32.229397], [4.473295, 4.267969, 40.383546], [4.452975, 4.278285, 0.419402], [0.416119, -0.154376, 25.776299], [0.41693, 0.050916, 33.93828], [0.407121, 0.16107, 42.10498], [2.54574, 2.986227, 25.76677], [2.517283, 2.966168, 33.930963], [2.505133, 2.950583, 42.090936], [1.374347, 1.526097, 28.124405], [1.333625, 1.57517, 36.307413], [1.353708, 1.574714, 44.435978], [4.211721, 1.280478, 27.553819], [4.210499, 1.286186, 35.691747], [4.263354, 1.373453, 43.808703], [1.583395, 4.489019, 28.125146], [1.62338, 4.533472, 36.252374], [1.619017, 4.556955, 44.384553], [4.481084, 4.259339, 27.483963], [4.500254, 4.244488, 35.636709], [4.41801, 4.339724, 43.847443], [5.342428, 5.597956, 21.704326], [5.415555, 5.705389, 29.839913], [5.416949, 5.768742, 38.005842], [5.420739, 6.041958, 46.159523], [3.325615, 2.868732, 29.849923], [3.316596, 2.85349, 38.013158], [3.254744, 2.789233, 46.186994], [-0.013133, 0.07929, 23.744205], [-0.001829, -0.006908, 31.887668], [-0.009505, -0.031446, 40.0472], [2.901649, 2.925978, 23.72221], [2.917671, 2.912592, 31.887668], [2.916891, 2.924344, 40.053566], [2.869249, 2.980691, -0.042249], [-0.006236, 0.036529, 27.817575], [-0.00256, -0.009671, 35.972061], [-0.006101, -0.06098, 44.140464], [2.911105, 2.912265, 27.807662], [2.91694, 2.909829, 35.972061], [2.908734, 2.931331, 44.114144], [2.945352, 5.743711, 25.784686], [2.942059, 5.702951, 33.933522], [2.937641, 5.730787, 42.099772], [5.752932, 3.113445, 25.747607], [5.763733, 2.845644, 33.936845], [5.771501, 2.676003, 42.0979], [2.8733, 0.171285, 21.73826], [2.890736, 0.120365, 29.841738], [2.891821, 0.116707, 38.0106], [2.901685, 0.122874, 46.136288], [0.063263, 3.063944, 29.831305], [0.070147, 2.974014, 38.007276], [0.032587, 2.679077, 46.144634]]}}, "run_times": ["r²SCAN relaxation of a strained layer in the DFT code, 4 runs (20 atoms): 48 to 113 s each on 16 vCPUs (Intel Xeon).", "r²SCAN bands and permittivity of a strained layer in the DFT code, 2 runs (20 atoms): 131 to 259 s each on 16 vCPUs (Intel Xeon).", "r²SCAN, HSE06, dielectric-dependent hybrid and spin–orbit levels of a strained layer in the DFT code, 2 runs (20 atoms): 315 to 410 s each on 16 vCPUs (Intel Xeon).", "r²SCAN relaxation of the superlattice (120 atoms): 506 s on 16 vCPUs (Intel Xeon)."]}